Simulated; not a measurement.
{"formula": "RaNb2O6", "space_group": "P2_1/c", "property": "electric field gradients and quadrupole couplings", "method": {"name": "r²SCAN", "program": "dft", "known_error": "In our tests on 74 crystals, 83 quadrupole couplings of various elements lay typically 10% from the measured ones, and within 25% four times in five, though small ones can be far off."}, "notes": ["The gradients are for atoms at rest. Vzz is the tensor's principal value of largest size. A coupling is the size of eQVzz/h, for the isotope's tabulated quadrupole moment Q (Stone, IAEA, INDC(NDS)-0833, 2021). A site's number counts its element's sites in the structure's order.", "We haven't compared a gradient at Ra with measurement, so the known error doesn't cover it.", "The values leave out spin–orbit coupling.", "The remaining notes are on the crystal's structure and ground state.", "Nearly all the compounds of Ra from which the hull is built are copies of like elements' compounds, so a missing competing phase is likelier than usual.", "In a wide-gap oxide of Ti, V, Nb, Ta, Mo or W, the gap in r²SCAN is typically 0 to 15% below the measured edge of absorption, by our tests."], "caution": "Some of these results are doubtful; see the notes after them.", "values": {"sites": {"Ra": {"Vzz_1e21_V_per_m2": 30.5, "asymmetry": 0.2}, "Nb": {"Vzz_1e21_V_per_m2": -4.57, "asymmetry": 0.98, "isotope": "93Nb", "quadrupole_coupling_size_MHz": 35.4, "highest_NQR_line_MHz": 5.41}, "O1": {"Vzz_1e21_V_per_m2": -1.27, "asymmetry": 0.93, "isotope": "17O", "quadrupole_coupling_size_MHz": 0.783, "highest_NQR_line_MHz": 0.21}, "O2": {"Vzz_1e21_V_per_m2": -2.9, "asymmetry": 0.7, "isotope": "17O", "quadrupole_coupling_size_MHz": 1.79, "highest_NQR_line_MHz": 0.499}, "O3": {"Vzz_1e21_V_per_m2": -0.82, "asymmetry": 0.27, "isotope": "17O", "quadrupole_coupling_size_MHz": 0.505, "highest_NQR_line_MHz": 0.149}}}, "structure": {"cell": {"a": 4.015, "b": 6.145, "c": 10.484, "beta": 90.43}, "sites": [["Ra", "2a", 0, 0, 0], ["Nb", "4e", 0.4587, 0.043, 0.3495], ["O", "4e", 0.0003, 0.5741, 0.154], ["O", "4e", 0.4987, 0.6288, 0.6998], ["O", "4e", 0.503, 0.1942, 0.534]], "relaxed_in": "r²SCAN", "starting_structure": "a guess, made by putting other elements into another crystal's structure, with its cell estimated from like compounds, by learned potentials and a fit to DFT's volumes"}, "ground_state": {"method": "r²SCAN", "program": "dft", "energy_above_hull_meV_per_atom": 0, "magnetic_order": "none"}, "notes_on_the_results": {"notes": ["By Löwdin's projections, Nb's d orbitals hold 3.03 electrons, and dxy + dx²−y² − (dxz + dyz)/2 − dz² is −0.03, with z along the axis of Vzz. These counts move charge from anions to cations, so they compare only between sites with like neighbours, and to about 0.03 electron. A positive imbalance makes Vzz more positive, but uneven p orbitals, which aren't counted, often outweigh it.", "Where the asymmetry is near 1, Vzz's sign and axis say little."]}, "run_times": {"this_property": ["r²SCAN single point with electric field gradients (18 atoms, 150 k-points): 9 s on 16 vCPUs (Intel Xeon).", "r²SCAN single point (18 atoms, 150 k-points): 20 s on 16 vCPUs (Intel Xeon).", "Together these used 7.7 vCPU-minutes."]}}